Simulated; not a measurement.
{"formula": "MgHf2ZrN", "space_group": "P4/mmm", "property": "Bader charges", "method": {"name": "r²SCAN, with Bader's analysis of the density", "program": "our DFT code", "known_error": "In our tests on over 100 crystals, our DFT code's and VASP's mean charges of an element differed by 0.01 e in the median, and by about 0.3 e at most, in perchlorates, where our DFT code's match a calculation with all the electrons."}, "notes": ["A Bader charge is not an oxidation state: in a salt it's usually smaller, and in an alloy it also counts how the atoms share the space.", "Our own script averages the atoms' charges, and gives any maximum of the density on a bond between two like atoms of a non-metal or metalloid to those atoms.", "Electrons between the atoms, as in an electride, count as an atom's unless the density has a maximum there.", "The values leave out spin–orbit coupling."], "structure": {"cell": {"a": 4.426, "c": 4.581}, "sites": [["Mg", "1a", 0, 0, 0], ["Hf", "2e", 0, 0.5, 0.5], ["Zr", "1c", 0.5, 0.5, 0], ["N", "1d", 0.5, 0.5, 0.5]], "relaxed_in": "r²SCAN", "starting_structure": "a calculated one from the Alexandria database"}, "values": {"mean_charges_e": {"Mg": 1.47, "Hf": 0.15, "Zr": 0.53, "N": -2.29}, "mean_basin_volumes_Å3": {"Mg": 6.3, "Hf": 24.3, "Zr": 21.5, "N": 13.4}}, "ground_state": {"method": "r²SCAN", "program": "our DFT code", "energy_above_hull_meV_per_atom": 100, "magnetic_order": "none"}, "run_times": {"this_property": ["Our DFT code, r²SCAN single point with Bader charges (5 atoms, 972 k-points): 21 s on 4 vCPUs (AMD EPYC)."]}}